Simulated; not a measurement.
{"formula": "Na2Rh2US6", "space_group": "C2/m", "property": "relaxed structure and formation energy", "method": {"name": "r²SCAN", "program": "dft", "known_error": "On compounds of Pa to Cm in our tests, with or without rVV10, it missed over 50 measured formation enthalpies by 0.07 to 0.08 eV per atom and 147 volumes by 2.2% on average. Its competing phases and elements may have used any of our builds. Put on one zero, their energies agreed within 0.13 meV per atom in nine of ten, but about one magnetic run in fifty ended in another state."}, "notes": ["A learned potential took the relaxation's first steps, and DFT finished it. No distortion of lower symmetry was looked for, except any that an order of spins or orbitals brings, so the crystal may be unstable against one.", "The values with spin–orbit coupling rest on a further run, with no atom moved and the spins started along c. All the others leave it out. With Pa to Cm we haven't tested the coupling's effect on the formation energy against measurement, and it can differ much between functionals and between programs.", "The hull is built from a list of measured and predicted phases of these elements, in the same method. Most of those were relaxed by a learned potential and then loosely by DFT, which in a few left the potential's cell as it was.", "In our tests the cohesive energies of 22 transition metals missed by 0.4 eV per atom on average, and a compound carries its elements' errors in proportion.", "In our tests the cohesive energies of Th to Cm missed by up to 1 eV per atom.", "A label such as S1 counts that element's sites, in the structure's order.", "The formation energy is relative to bcc Na, fcc Rh, α-U and orthorhombic S₈.", "Our list of phases has no other structure of this formula, so none was compared.", "A partly filled 5f shell has several states in r²SCAN, and a calculation can end in one that is up to 0.1 eV per atom above the lowest, with another gap and another ranking of the magnetic orders.", "The moments on uranium are the spins alone, without the orbital moment, which opposes the spin and is usually as large or larger. The real moments on uranium, and their order, may be quite different, or they may vanish.", "Uranium has no stable isotope, so this crystal is radioactive.", "Its gap is called direct or indirect in the zone of the magnetic cell, which is twice as large as the crystal's primitive cell and folds its bands. r²SCAN puts the filled 5f levels of uranium too high and the empty ones too low, so the real gap may be much wider than r²SCAN's.", "Its two gaps alone don't show whether spin–orbit coupling has inverted the bands.", "r²SCAN can choose the wrong magnetic order, or give one to a crystal that really has none."], "values": {"formation_energy_eV_per_atom": -1.194, "energy_above_hull_meV_per_atom": 28, "cohesive_energy_eV_per_atom": 4.49, "band_gap_eV": 0.31, "gap_is_direct": false, "least_direct_gap_eV": 0.33, "density_g_per_cm3": 5.02, "volume_Å3_per_atom": 20.53, "magnetic_order": "antiferromagnetic", "kind_of_order_is_decided_in_this_method": true, "net_moment_μB_per_formula_unit": 0.0, "formation_energy_with_spin_orbit_eV_per_atom": -1.195, "band_gap_with_spin_orbit_eV": 0.23, "dimensions_of_bonding": 3, "is_polar": false, "nearest_neighbours_Å": {"Rh–S": 2.4, "U–S": 2.66, "Na–S": 2.8}, "neighbours": {"Na": "6 S (2 at 2.80 and 4 at 2.92 Å)", "Rh": "6 S (2 at 2.40, 2 at 2.41 and 2 at 2.44 Å) [RhS₆ octahedron, angles 85 to 98°]", "U": "6 S (2 at 2.66 and 4 at 2.68 Å) [US₆ octahedron, angles 83 to 97°]", "S1": "2 Rh at 2.44 Å, 1 U at 2.66 Å and 2 Na at 2.92 Å", "S2": "2 Rh at 2.40 and 2.41 Å (95° apart), 1 U at 2.68 Å and 2 Na at 2.80 and 2.92 Å"}, "shortest_distances_of_other_pairs_Å": {"Na–Na": 3.46, "Rh–U": 3.53, "Rh–Rh": 3.54, "Na–U": 3.96, "Na–Rh": 3.99}, "lowest_mixture_of_other_formulas": [{"formula": "Na2US3", "space_group": "C2/m", "share_of_atoms": 0.545, "formation_energy_eV_per_atom": -1.719, "structure_is_from": "the Materials Project"}, {"formula": "Rh2S3", "space_group": "Pbcn", "share_of_atoms": 0.455, "formation_energy_eV_per_atom": -0.626, "structure_is_from": "the Materials Project"}], "energy_above_that_mixture_meV_per_atom": 28}, "structure": {"cell": {"a": 6.072, "b": 10.864, "c": 7.13, "beta": 106.22}, "sites": [["Na", "4g", 0, 0.1594, 0], ["Rh", "4h", 0, 0.3342, 0.5], ["U", "2c", 0, 0, 0.5], ["S", "4i", 0.3008, 0, 0.2905], ["S", "8j", 0.2464, 0.1852, 0.705]], "relaxed_in": "r²SCAN", "before_relaxation": {"source": "a calculated one from the Alexandria database", "space_group": "C2/m", "cell": {"a": 6.096, "b": 10.71, "c": 7.224, "beta": 105.86}, "sites": [["Na", "4g", 0, 0.1611, 0], ["Rh", "4h", 0, 0.3334, 0.5], ["U", "2c", 0, 0, 0.5], ["S", "4i", 0.2958, 0, 0.2928], ["S", "8j", 0.2454, 0.1815, 0.705]]}}, "notes_on_the_results": {"notes": ["Through its 6 S, Na shares edges with 3 Na, 4 Rh and 2 U, and corners with 4 Rh and 2 U. Through its 6 S, Rh shares edges with 4 Na, 3 Rh and 3 U, and corners with 4 Na. Through its 6 S, U shares edges with 4 Na and 6 Rh, and corners with 4 Na."]}, "run_times": {"relaxation_and_ground_state": ["The learned potential PET-OMat, first guess at the structure, which DFT may not use (11 atoms): 20 s on 4 vCPUs (Intel Xeon).", "r²SCAN single point, 2 runs (11 atoms): 13 s (180 k-points, light settings) and 28 s (48 k-points, spin-polarised) on 4 vCPUs (Intel Xeon).", "r²SCAN single point, 16 runs (spin-polarised): from 10 s (11 atoms, 160 k-points, light settings) to 4.3 min (22 atoms, 256 k-points) on 16 vCPUs, summing to 14 min.", "r²SCAN relaxation, 6 runs (spin-polarised): from 64 s (22 atoms, 50 k-points, 2 steps) to 38 min (22 atoms, 256 k-points, 5 steps) on 16 vCPUs (Intel Xeon), summing to 71 min.", "r²SCAN relaxation, 3 runs (spin-polarised, 5 steps): from 9.2 min (11 atoms, 8×8×8 k-mesh) to 26 min (22 atoms, 225 k-points) on 32 vCPUs (Intel Xeon), summing to 46 min.", "r²SCAN relaxation, with its SCF unconverged, 2 runs (11 atoms, spin-polarised): 4.5 min (448 k-points) and 4.9 min (8×8×8 k-mesh) on 16 vCPUs (Intel Xeon).", "r²SCAN single point (22 atoms, 108 k-points, spin-polarised): 11 min on 16 vCPUs (Intel Xeon).", "r²SCAN single point (22 atoms, 225 k-points, spin-polarised): 9.2 min on 32 vCPUs (Intel Xeon).", "r²SCAN single point with band energies, 4 runs (22 atoms, spin-polarised): from 14 s (30 k-points, bands at 16 k-points) to 2.0 min (256 k-points, bands at 185 k-points) on 16 vCPUs (Intel Xeon), summing to 5.5 min.", "r²SCAN+SOC single point with band energies, 2 runs (22 atoms, 30 k-points): 69 s (with a search for the band edges over many further k-points) and 92 s (bands at 16 k-points) on 16 vCPUs (Intel Xeon).", "Together these used 60 vCPU-hours."]}}